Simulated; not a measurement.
{"formula": "Sr4Mg3Ga", "space_group": "P4/mmm", "property": "optical response and colour of a metal", "method": {"name": "r²SCAN", "program": "dft", "known_error": "In our tests on 21 metals, its reflectance near 633 nm missed the measured one by 4 percentage points in the median, but by 19 to 28 in copper, TiN and AuAl₂, and in an earlier test by 38 in VN."}, "notes": ["The spectrum is that of independent particles, without local fields or spin–orbit coupling. The free electrons' damping isn't calculated, but taken as 0.1 eV. The transitions between bands are smeared by 0.1 eV, and their lifetimes, which would smooth peaks and dips, are left out.", "A reflectance is a flat surface's at normal incidence, and the colour is that of its mirror reflection in daylight. They and ε are means over polarisations. The film is free-standing and has that mean ε, and the sunlight is AM1.5G. The sphere is far smaller than the wavelength, and a value for a range is a mean over photon energy. The dip is the lowest clear local minimum from 390 to 750 nm, and its place is only rough.", "The lowest plasmon is taken as the first energy at which ε₁ rises through zero with an ε₂ under 2, or under 5 if that zero is sharp. The strongest peak of energy loss can lie far higher. Over 8 eV ε₁ often grazes zero, so the plasmon can be many eV wide, and another zero could have counted. Its energy hasn't been tested against measurement."], "values": {"unscreened_plasma_energy_of_free_electrons_eV": 3.95, "least_unscreened_plasma_energy_over_polarisations_eV": 3.59, "polarisation_of_plasmon_and_onset": "across c", "lowest_plasmon_eV": 9.69, "interband_onset_eV": null, "reflectance_percent": {"450 nm": 57, "550 nm": 64, "633 nm": 56, "650 nm": 55}, "permittivity_at_633_nm": {"ε1": -5.0, "ε2": 12}, "dip_in_reflectance": {"wavelength_nm": 660, "reflectance_percent": 55}, "interband_ε2": {"0.5 eV": 77, "0.75 eV": 28, "1 eV": 14, "1.25 eV": 13, "1.5 eV": 11, "2 eV": 12, "3 eV": 5.2, "5 eV": 1.9}, "plasmonic_quality_−ε1/ε2_at_633_nm": 0.42, "colour_CIELAB": {"L*": 82, "a*": -5, "b*": 3, "C*": 6}, "sunlight_absorbed_by_an_opaque_piece_percent": 34, "daylight_through_a_10_nm_film_percent": 38, "width_of_hyperbolic_range_eV": 0.0, "absorption_of_a_small_sphere_in_water_um2_per_um3": {"400 to 700 nm": 35, "700 to 1350 nm": 8.4}, "mean_interband_ε2_from_800_to_2500_nm": 23}, "structure": {"cell": {"a": 4.046, "c": 16.946}, "sites": [["Sr", "2g", 0, 0, 0.1304], ["Sr", "2g", 0, 0, 0.3917], ["Mg", "1c", 0.5, 0.5, 0], ["Mg", "2h", 0.5, 0.5, 0.2595], ["Ga", "1d", 0.5, 0.5, 0.5]], "relaxed_in": "r²SCAN", "starting_structure": "a calculated one from the Alexandria database"}, "ground_state": {"method": "r²SCAN", "program": "dft", "energy_above_hull_meV_per_atom": 56, "magnetic_order": "none"}, "notes_on_the_results": {"notes": ["The free electrons' plasma energy is 3.95 eV (4.1 across c and 3.6 along c). The plasmon is given for light polarised across c, where the crystal conducts best. With the transitions between bands, the lowest plasmon lies at 9.69 eV, where that polarisation's ε₁ rises through zero and ε₂, with the free electrons' part, is 0.23.", "For light polarised across c, the ε₂ of the transitions between bands is already over 1 at 0.3 eV, the lowest energy that is looked at, so no onset is given. A clear window, in which it stays under 1 just above the plasmon, is looked for only where the plasmon lies under 5 eV.", "At 633 nm, depending on the polarisation, it reflects 54% across c and 58% along c, a contrast of 4 points.", "Between 0.5 and 5 eV, a small sphere of it in water absorbs with its most prominent peak at 4.57 eV, where its cross-section for each volume is 162 μm² per μm³ and ε is −2.7 + 2.4i for the polarisation that absorbs most. The sphere's plasmon needs ε₁ near −3.5 and a small ε₂."]}, "run_times": {"this_property": ["r²SCAN single point with independent-particle optics (8 atoms, 256 k-points, 128-point k-mesh for the optics, 138 bands, k·p interpolation between the k-points): 88 s on 4 vCPUs (AMD EPYC)."]}}